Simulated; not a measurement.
{"formula": "MnAlBr6", "space_group": "C2/m", "property": "magnetic ground state among collinear orders", "method": {"name": "r²SCAN+U+rVV10 (U = 1.7 eV on Mn)", "program": "dft", "known_error": "On oxides and halides with a U in our tests, it told rightly whether a magnet has a net moment or is an antiferromagnet in 158 of 184, missed measured ordered moments by 0.3 μB on average, and gave an order to 10 of 11 that really have none. Its competing phases and elements may have used any of our builds. Put on one zero, their energies agreed within 0.13 meV per atom in nine of ten, but about one magnetic run in fifty ended in another state."}, "notes": ["The moments are spins alone, and a site's is that within a sphere whose radius is about 0.4 of its atom's shortest bond.", "A label such as Br1 counts that element's sites, in the structure's order.", "In our tests on five chlorides and bromides, the gap in r²SCAN with a U was up to 1.5 eV too narrow."], "caution": "Some of these results are doubtful; see the notes after them.", "values": {"magnetic_order": "antiferromagnetic", "kind_of_order_is_decided_in_this_method": true, "net_moment_μB_per_formula_unit": 0.0, "site_moments_μB": {"Mn": [4.0, -4.0], "Br1": [0.05, -0.05], "Br2": [0.06, -0.06]}, "list_of_orders": [{"order": "the ground state's order (spins opposed in all of the Mn–Mn pairs at 6.28 Å and all at 6.45 Å)", "energy_meV_per_magnetic_atom": -1.0}, {"order": "parallel spins", "energy_meV_per_magnetic_atom": 0}, {"order": "spins opposed in all of the Mn–Mn pairs at 6.28 Å and half at 6.45 Å", "energy_meV_per_magnetic_atom": 1.4}, {"order": "spins opposed in none of the Mn–Mn pairs at 6.28 Å and half at 6.45 Å", "energy_meV_per_magnetic_atom": 3.1}]}, "structure": {"cell": {"a": 6.558, "b": 11.094, "c": 6.277, "beta": 85.24}, "sites": [["Mn", "2a", 0, 0, 0], ["Al", "2c", 0, 0, 0.5], ["Br", "4i", 0.3122, 0, 0.2591], ["Br", "8j", 0.1458, 0.1549, 0.7429]], "relaxed_in": "r²SCAN+U+rVV10 (U = 1.7 eV on Mn)", "starting_structure": "a calculated one from the Alexandria database"}, "ground_state": {"method": "r²SCAN+U+rVV10", "program": "dft", "energy_above_hull_meV_per_atom": 86}, "notes_on_the_results": {"notes": ["By their coarse meshes of k-points, the list's energies can be several meV off.", "The crystal's relaxation moved far from the starting structure.", "Spins are opposed in all of the Mn–Mn pairs at 6.28 Å and in all at 6.44 Å. With its spins parallel, the net moment is 4.00 μB per formula unit, which counts the spin outside the spheres too.", "This is the lowest state found from ten collinear starts. The list's distances and energies, per Mn, are from rougher runs with fewer k-points, on the structure relaxed from parallel spins. With the two compared states relaxed and with the full k-points, this state lies 1.4 meV per Mn below parallel spins. The list leaves out further states, from +4.2 up.", "The electrons with a U may settle in several states, and this is the lowest that a search found in this cell."]}}